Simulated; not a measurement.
{"formula": "GaAl4Sb5", "space_group": "Imm2", "property": "refractive index and optical absorption", "method": {"name": "r²SCAN+rVV10 by independent particles, moved to HSE06's gap, without excitons, local fields, phonons or spin–orbit coupling", "program": "dft", "known_error": "In our tests on 54 crystals with direct gaps over 1.2 eV, it missed the refractive index measured below the gap by 3% on average, while Abbe numbers were about a quarter too high, and absorption near the edge was often only half the measured."}, "notes": ["If p, d or f levels of Sb form a band edge, spin–orbit coupling mixes them, which can brighten a weak or forbidden transition, though not one that parity forbids.", "The onsets share the error of HSE06's gap. In our tests on 150 semiconductors to which it gave 1 to 4 eV, HSE06 missed the measured gap by 0.3 eV on average, and was up to about 1 eV too narrow in ionic ones.", "Coordinates of k are in the reciprocal axes of the conventional cell.", "The remaining notes are on the crystal's structure and ground state.", "The gap in r²SCAN+rVV10 is typically 20 to 30% too narrow, by our tests.", "With spin–orbit coupling a gap in r²SCAN+rVV10 is usually too narrow, so it needn't be nearer the real one than the gap without."], "caution": "Some of these results are doubtful; see the notes after them.", "structure": {"cell": {"a": 4.352, "b": 21.729, "c": 6.143}, "sites": [["Ga", "2a", 0, 0, 0], ["Al", "4d", 0, 0.1996, 0.0008], ["Al", "4d", 0, 0.4004, 0.0003], ["Sb", "2b", 0, 0.5, 0.7474], ["Sb", "4d", 0, 0.0994, 0.7504], ["Sb", "4d", 0, 0.3, 0.7509]], "relaxed_in": "r²SCAN+rVV10", "starting_structure": "a calculated one from the Materials Project"}, "values": {"refractive_index_at_long_wavelengths": 3.23, "electronic_permittivity": 10.4, "refractive_index_at_589_nm": 3.87, "refractive_index_at_589_nm_by_polarisation": {"along a": 3.89, "along b": 3.85, "along c": 3.86}, "birefringence_at_long_wavelengths": 0.009, "birefringence_at_589_nm": 0.038, "abbe_number": null, "onset_of_direct_absorption_at_1_per_μm_eV": 1.9, "onset_above_band_gap_eV": 0.3, "onset_of_direct_absorption_at_10_per_μm_eV": 2.54, "direct_absorption_at_589_nm_per_μm": 1.9, "efficiency_of_an_ideal_solar_cell_0.5_μm_thick_by_direct_absorption_percent": 19.3}, "ground_state": {"method": "r²SCAN+rVV10", "program": "dft", "energy_above_hull_meV_per_atom": 2, "magnetic_order": "none"}, "notes_on_the_results": {"notes": ["Every transition is moved up by 0.32 eV, which makes the least direct gap 1.84 eV, as in HSE06. The band gap in HSE06 is 1.60 eV, and without phonons nothing is absorbed between the two.", "The transition across r²SCAN+rVV10's least direct gap, at a point near k = (0, 1, 0.05), is weak: its Kane energy 2|p|²/m is 0.10 eV, as a mean over polarisations (0.31 along a, 0.00 along b and 0.00 along c). The first transition at that point whose mean Kane energy is 1 eV or more lies 0.83 eV higher.", "The polarisations' onsets lie close together: their spread, from where one reaches 1 per μm to where all do, is 0.04 eV.", "Up to 9 eV, the mean ε₂, smoothed, has a peak of 33 at 4.2 eV.", "Light of 589 nm lies above the direct gap, so the index there is the real part of a complex one, which we haven't tested and which can change fast with the wavelength. The mean index rises by 0.7293 from 656 to 486 nm, for an Abbe number of 3.9, which doesn't count, since the crystal absorbs at or near those wavelengths.", "Sunlight (AM1.5G) offers 25.5 mA/cm² above the band gap of 1.60 eV, of which a film 500 nm thick on a mirror, with no reflection at its front, absorbs 16.3. With only the radiative loss of a perfect absorber with that gap, a film's efficiency would be 19.3%.", "Spin–orbit coupling, which is left out, narrows the least direct gap by 0.22 eV, and may move the onsets by as much. The absorption at 589 nm could then be much stronger."]}, "run_times": {"this_property": ["HSE06 single point with band energies (10 atoms, 64 k-points, bands at 5 k-points): 3.0 min on 16 vCPUs (AMD EPYC).", "r²SCAN+rVV10 single point with independent-particle optics, 2 runs (10 atoms, 64 k-points): 39 s (1 k-point for the optics, 19 empty bands) and 1.7 min (52 empty bands) on 4 vCPUs.", "Together these used 58 vCPU-minutes."]}}